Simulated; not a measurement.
{"formula": "MgTa2Ir2", "space_group": "P4/mbm", "property": "optical response and colour of a metal", "method": {"name": "r²SCAN", "program": "dft", "known_error": "In our tests on 21 metals, its reflectance near 633 nm missed the measured one by 4 percentage points in the median, but by 19 to 28 in copper, TiN and AuAl₂, and in an earlier test by 38 in VN."}, "notes": ["The spectrum is that of independent particles, without local fields or spin–orbit coupling. The free electrons' damping isn't calculated, but taken as 0.1 eV. The transitions between bands are smeared by 0.1 eV, and their lifetimes, which would smooth peaks and dips, are left out.", "A reflectance is a flat surface's at normal incidence, and the colour is that of its mirror reflection in daylight. They and ε are means over polarisations. The film is free-standing and has that mean ε, and the sunlight is AM1.5G. The sphere is far smaller than the wavelength, and a value for a range is a mean over photon energy.", "The lowest plasmon is taken as the first energy at which ε₁ rises through zero with an ε₂ under 2, or under 5 if that zero is sharp. The strongest peak of energy loss can lie far higher. Over 8 eV ε₁ often grazes zero, so the plasmon can be many eV wide, and another zero could have counted. Its energy hasn't been tested against measurement."], "values": {"unscreened_plasma_energy_of_free_electrons_eV": 3.46, "least_unscreened_plasma_energy_over_polarisations_eV": 3.28, "polarisation_of_plasmon_and_onset": "along c", "lowest_plasmon_eV": 15.69, "interband_onset_eV": null, "reflectance_percent": {"450 nm": 52, "550 nm": 51, "633 nm": 53, "650 nm": 53}, "permittivity_at_633_nm": {"ε1": 6.5, "ε2": 24}, "interband_ε2": {"0.5 eV": 48, "0.75 eV": 39, "1 eV": 29, "1.25 eV": 27, "1.5 eV": 26, "2 eV": 24, "3 eV": 17, "5 eV": 14}, "colour_CIELAB": {"L*": 77, "a*": 1, "b*": 0, "C*": 1}, "sunlight_absorbed_by_an_opaque_piece_percent": 45, "daylight_through_a_10_nm_film_percent": 20, "width_of_hyperbolic_range_eV": 0.0, "absorption_of_a_small_sphere_in_water_um2_per_um3": {"400 to 700 nm": 11, "700 to 1350 nm": 4.4}, "mean_interband_ε2_from_800_to_2500_nm": 33}, "structure": {"cell": {"a": 7.643, "c": 2.956}, "sites": [["Mg", "2a", 0, 0, 0], ["Ta", "4h", 0.1624, 0.6624, 0.5], ["Ir", "4g", 0.3679, 0.8679, 0]], "relaxed_in": "r²SCAN", "starting_structure": "a calculated one from the Alexandria database"}, "ground_state": {"method": "r²SCAN", "program": "dft", "energy_above_hull_meV_per_atom": 120, "magnetic_order": "none"}, "notes_on_the_results": {"notes": ["The free electrons' plasma energy is 3.46 eV (3.3 across c and 3.8 along c). The plasmon is given for light polarised along c, where the crystal conducts best. That polarisation's ε₁ first rises through zero at 1.01 eV, but with an ε₂ of 32 that is too damped to count as a plasmon. The lowest zero that is sharp, or has little loss, is the plasmon at 15.69 eV.", "For light polarised along c, the ε₂ of the transitions between bands is already over 1 at 0.3 eV, the lowest energy that is looked at, so no onset is given. A clear window, in which it stays under 1 just above the plasmon, is looked for only where the plasmon lies under 5 eV.", "At 633 nm, depending on the polarisation, it reflects 50% across c and 58% along c, a contrast of 8 points.", "The absorption of a small sphere of it in water has no strong, clear peak between 0.5 and 5 eV, but rises to 37 μm² per μm³ by 5 eV. The sphere's plasmon needs ε₁ near −3.5 and a small ε₂.", "From 2.68 eV to 3.10 eV, ε₁ is negative for one polarisation and positive for another, and that is the widest of several such stretches. But to count as hyperbolic it has to be larger in size than ε₂ in both, and no such range is 0.05 eV wide. Within that stretch it comes nearest at 2.96 eV, where ε is 2.2 + 17i across c and −0.91 + 18i along c."]}, "run_times": {"this_property": ["r²SCAN single point with independent-particle optics (10 atoms, 320 k-points, 160-point k-mesh for the optics, 165 bands, k·p interpolation between the k-points): 87 s on 4 vCPUs (AMD EPYC)."]}}